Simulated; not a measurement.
{"formula": "La4SbSe2S", "space_group": "Imma", "property": "electric field gradients and quadrupole couplings", "method": {"name": "r²SCAN+rVV10", "program": "dft", "known_error": "In our tests on 74 crystals, 83 quadrupole couplings of various elements lay typically 10% from the measured ones, and within 25% four times in five, though small ones can be far off."}, "notes": ["Spin–orbit coupling is left out, which can move the gradients at and beside Sb. In our tests it moved some heavy elements' by next to nothing, and Bi's in Bi₂Se₃ by over half."], "caution": "Some of these results are doubtful; see the notes after them.", "values": {"sites": null}, "structure": {"cell": {"a": 8.679, "b": 8.72, "c": 12.31}, "sites": [["La", "8h", 0, 0.0104, 0.7452], ["La", "8i", 0.2399, 0.25, 0.5056], ["Sb", "4a", 0, 0, 0], ["Se", "4b", 0, 0, 0.5], ["Se", "4c", 0.25, 0.25, 0.25], ["S", "4d", 0.25, 0.25, 0.75]], "relaxed_in": "r²SCAN+rVV10", "starting_structure": "a calculated one from the Alexandria database"}, "ground_state": {"method": "r²SCAN+rVV10", "program": "dft", "energy_above_hull_meV_per_atom": 33, "magnetic_order": "none"}, "notes_on_the_results": {"notes": ["The gradients are for atoms at rest. Vzz is the tensor's principal value of largest size, in 10²¹ V/m², and η its asymmetry. C_Q is the size of eQVzz/h, for ¹²¹Sb, which has spin 5/2 and Q = −543 mb (Stone, IAEA, INDC(NDS)-0833, 2021). A site's number counts its element's sites in the structure's order. None is given as a value, since a gradient at Sb didn't settle.", "The gradient at Sb didn't settle, since its Vzz of about −0.64 changes by 0.38 on a coarser mesh of k-points.", "Vzz at other sites: La1 −5.26, La2 +5.35, Se1 −1.14, Se2 −2.01, S −0.63.", "At another element's site that isn't called unsure, a coarser mesh of k-points may change the gradient by up to a quarter, or by 0.04 × 10²¹ V/m² where it is small."]}, "run_times": {"this_property": ["r²SCAN+rVV10 single point with electric field gradients, 2 runs (16 atoms): 31 s (192 k-points) and 50 s (432 k-points) on 16 vCPUs (Intel Xeon)."]}}